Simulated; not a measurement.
{"formula": "USb", "space_group": "R-3m", "property": "Mössbauer parameters", "of": {"nucleus": "121Sb"}, "method": {"name": "r²SCAN+rVV10", "program": "dft", "known_error": "In our tests its isomer shifts missed 16 measured ones by 0.5 mm/s on average, and its quadrupole couplings missed 83 measured ones of various elements, three of them Sb's, by 10% in the median."}, "notes": ["The parameters are for atoms at rest. Velocities are for the γ ray of 37.13 keV. The coupling is eQVzz, for the ground level's tabulated quadrupole moment Q of −543 mb (Stone, IAEA, INDC(NDS)-0833, 2021).", "The hyperfine field rests on the calculated magnetic order, leaves out its orbital and dipolar parts, and isn't given as a value. At Sb in Pd₂MnSb it was 15% too large (Phys. Rev. C 13, OSTI 7362589).", "The isomer shift is against InSb, from the density at the nucleus by a straight line that is fitted to the measured shifts of 16 sites. In our tests that line put InSb itself at +0.47 mm/s, and not at zero. How well it ranks similar crystals hasn't been tested.", "Spin–orbit coupling is left out, which can move the gradients at and beside U and Sb. In our tests it moved some heavy elements' by next to nothing, and Bi's in Bi₂Se₃ by over half.", "The gradients are those of the magnetic state, whose order, uneven filling of the orbitals or slight distortion can give a site a gradient or an asymmetry that the structure's symmetry forbids.", "The remaining notes are on the crystal's structure and ground state.", "A partly filled 5f shell has several states in r²SCAN, and a calculation can end in one that is up to 0.1 eV per atom above the lowest, with another gap and another ranking of the magnetic orders. In our tests, r²SCAN's volumes for metals with moments on uranium ran from 4% too small to 7% too large. An order of the 5f electrons can distort a crystal far more here than it really does: in our tests it strained a cubic one by 3.5%.", "DFT can miss strong correlation in the 5f bands of uranium, so the real states at the Fermi level may be quite different.", "r²SCAN+rVV10 can give a metal moments that are too large, or that the real one lacks, and can choose the wrong order."], "caution": "The crystal's structure or ground state is in some doubt; see the notes after the results.", "structure": {"cell": {"a": 4.339, "c": 11.396}, "sites": [["U", "3a", 0, 0, 0], ["Sb", "3b", 0, 0, 0.5]], "relaxed_in": "r²SCAN+rVV10", "starting_structure": "a measured one from the Crystallography Open Database"}, "values": {"sites": {"Sb": {"isomer_shift_mm_per_s": 1.28, "quadrupole_coupling_mm_per_s": 1.12, "Vzz_1e21_V_per_m2": -2.56, "asymmetry": 0, "Vzz_axis": "along c", "contact_hyperfine_field_T": null}}}, "ground_state": {"method": "r²SCAN+rVV10", "program": "dft", "energy_above_hull_meV_per_atom": 0, "magnetic_order": "ferromagnetic", "kind_of_order_is_decided_in_this_method": false}, "notes_on_the_results": {"notes": ["At Sb the calculation gives a contact hyperfine field of −28.1 T, counted as positive along the crystal's net spin moment.", "By Löwdin's projections, Sb's valence shell holds 1.44 s and 3.64 p electrons, of which the p orbital along the axis of Vzz holds 1.23 electrons, and the two across it 1.21 each on average. These counts move charge from anions to cations, so they compare only between sites with like neighbours, and to about 0.03 electron. In our tests an imbalance of under 0.2 electron followed the gradient poorly. In a few test crystals an s electron was worth about −19 mm/s of shift, and a p electron +1.", "The remaining notes are on the crystal's structure and ground state.", "Its volume ends 5% larger than in the measured structure from which it began, which is beyond the usual error.", "The crystal's relaxation began in space group Fm-3m with 2 atoms in the primitive cell, and didn't keep that symmetry.", "The ground state's moments on uranium are the spins alone, without the orbital moments that spin–orbit coupling brings. The real moments on uranium, and their order, may be quite different, and in many such metals they vanish.", "The magnetic order is undecided, since an order that lay near or below parallel spins in rougher runs has no final run on this structure.", "Spin–orbit coupling takes the ground state's density of states at the Fermi level from 0.29 to 0.56 per eV per atom. So large a change may come from a sharp peak, and is then unreliable."]}, "run_times": {"this_property": ["r²SCAN+rVV10 single point with electric field gradients, 2 runs (4 atoms, spin-polarised): 78 s (4,000 k-points) and 2.8 min (8,788 k-points) on 16 vCPUs.", "r²SCAN+rVV10 single point (4 atoms, 2,025 k-points, spin-polarised): 47 s on 16 vCPUs (AMD EPYC).", "Together these used 78 vCPU-minutes."]}}